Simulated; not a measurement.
{"property": "adsorption energy", "adsorbate": "SiH4", "adsorbate_name": "silane", "adsorbate_formula": "H4Si", "surface": "bare anatase TiO₂(101)", "series": ["Adsorption of the hydrides of Si, P, S and Cl on bare anatase TiO₂(101), changing the element", "Adsorption of the chlorosilanes on bare anatase TiO₂(101), changing the number of Cl", "Adsorption of the methylsilanes on bare anatase TiO₂(101), changing the number of methyl groups", "Adsorption of the dimethylaminosilanes on bare anatase TiO₂(101), changing the number of amino groups", "Adsorption of SiHx on bare anatase TiO₂(101), changing the number of H", "Adsorption of the compounds SiX4 on bare anatase TiO₂(101), changing the ligands", "Adsorption of the compounds MH4 on bare anatase TiO₂(101), changing the central atom M", "Adsorption of SiH4 on bare oxides, changing the oxide", "Adsorption of SiH4 on bare TiO₂ and SrTiO₃, changing the form and face"], "definition": "The energy of the slab with one adsorbate, less those of the relaxed clean slab and the free adsorbate, so that a negative one means binding. It has no zero-point, thermal or spin–orbit term.", "method": "Plane-wave PAW DFT, with a dipole correction and Gaussian smearing of 0.01 eV, extrapolated to none. r²SCAN+rVV10 relaxed the slabs at a cutoff of 570 eV with the Γ point. rev-vdW-DF2, RPBE-D3, HSE06-D3 and ωB97M-V are self-consistent single points on those structures, at 510 eV (570 for ωB97M-V). D3 is the dftd3 library's, with zero damping for RPBE and Becke–Johnson damping for HSE06. The free adsorbate is in a box, at Γ. The DFT code's cutoffs are the middle of a smooth edge, and its single points have its search for lower electronic states. The slab's runs have no spin, and that with the adsorbate was tested for a magnetic state.", "slab": "The slab was cut from the bulk crystal, with 4 corrugated layers, of which the lowest is held. Its back is bare and relaxed. Its cell has 96 O and 48 Ti, and one adsorbate on one side, which is 0.86 per nm².", "search": "The learned potential PET-MAD with D3 proposed poses from 80 starts and 48 further moves. DFT took a few steps in 10 trials, and went on to relax 5. The search was for the whole molecule, and didn't look for its reactions, whose products may lie much lower. Starts were put in contact, so a barrier may lie between the gas and a structure here.", "known_errors": "Against 25 measured energies of small molecules on bare MgO, TiO₂ and ZnO, r²SCAN+rVV10 passed our check. It missed them by 0.12 eV on average (20% of their mean), always binding too strongly, and changes between like cases by 0.08 eV (23%). The other methods' errors in the energies were 9% in rev-vdW-DF2, 17% in RPBE-D3, 24% in HSE06-D3 and 19% in ωB97M-V. None of those adsorbates had Si, so this case counts as unchecked. In 76 adsorptions of molecules on silicon and, less often, its oxide and nitride, mostly weak ones, the mean differences from our values corrected to CCSD(T) were 8% (0.05 eV) for r²SCAN+rVV10, 10% for rev-vdW-DF2, 12% for ωB97M-V, 15% for RPBE-D3 and 17% for HSE06-D3. In 70 random cases, two searches that were at least as thorough as this one differed by over 0.05 eV in five (by up to 1.2 eV, or about 50%), and in a sixth only one of them found a minimum with the molecule whole. So a lower structure is missed in a few per cent or more. In 25 cases, 1.3 to 2 times the area moved the energy by 0.02 eV on average (1%), and 0.19 at most. In 27 cases on nine crystalline faces, a slab half as thick again moved it by 0.01 eV on average (1%) and 0.08 at most, but on rutile TiO₂(110) the thickness moved it by up to 0.3 eV (12%).", "adsorption_energy_eV": {"r²SCAN+rVV10": -0.34, "rev-vdW-DF2": -0.28, "RPBE-D3": -0.3, "HSE06-D3": -0.43, "ωB97M-V": -0.35}, "agreement": "The 5 functionals agree on the sign. They span 0.15 eV, or 44% of r²SCAN+rVV10's value.", "in_r²SCAN+rVV10": {"geometry": {"about": "A bond here is a distance within 0.4 Å of the sum of two covalent radii, or 0.3 Å with H, and a partial one within about 0.7 Å.", "binding": "Its H is near enough to the surface's Ti for a long or partial bond.", "bonds_to_the_surface": {"adsorbate H (which had bonds to 1 Si) to surface Ti (which had bonds to 5 O)": {"ang": [2.25], "bond_index_ICOBI": [0.06]}}, "height_of_its_lowest_Si_over_the_outermost_O_ang": 2.49, "its_most_changed_bonds_free_and_adsorbed_ang": {"Si–H": [[1.481, 1.497], [1.481, 1.477], [1.481, 1.477], [1.481, 1.48]]}, "largest_move_in_the_slab_but_for_H_ang": {"Ti": 0.04}, "shortest_distance_to_its_periodic_images_ang": 8.36}, "parts_of_the_energy_eV": {"straining_the_slab": 0.02, "straining_the_adsorbate": 0.02, "joining_the_two_in_those_shapes": -0.38}, "rVV10's_term_within_the_whole_eV": -0.15, "bader_charges_e": {"net_on_the_adsorbate's_atoms": 0.04, "at_its_closest_bonds_before_and_after": {"adsorbate H (which had bonds to 1 Si)": [-0.69, -0.7], "surface Ti (which had bonds to 5 O)": [2.29, 2.29]}}, "dipole_of_the_free_adsorbate_debye": 0.0, "shift_of_the_vacuum_level_on_adsorption_eV": -0.28, "vibrations": {"about": "Harmonic and unscaled. The slab is fixed. Modes against the surface are rough, and those under 100 cm⁻¹ aren't listed.", "free_per_cm": [2243, 2243, 2242, 2233, 977, 977, 908, 907, 907], "adsorbed_per_cm": [2271, 2261, 2242, 2169, 1008, 958, 925, 896, 884, 345, 233, 137, 104], "change_of_zero_point_energy_on_adsorption_eV": 0.05}, "other_relaxed_structures": [{"binding": "Its Si is bonded to 1 O of the surface; 2 of its H are each bonded to 1 Ti of the surface.", "closest_bonds": ["adsorbate Si (which had bonds to 4 H) to surface O (which had bonds to 3 Ti), 1.75 Å", "adsorbate H (which had bonds to 1 Si) to surface Ti (which had bonds to 5 O), 1.95 Å"], "energy_from_the_same_zero_eV": 0.07}], "structure": {"about": "In Å, from the slab's nearest atom, with z along the outward normal.", "cell_ang": [[11.325, 0.0, 0.0], [0.0, 10.247, 0.0], [0.0, 0.0, 30.0]], "adsorbate": ["Si 0.32 -0.26 3.33", "H 0.45 -1.35 4.33", "H -0.04 -0.94 2.05", "H 1.60 0.45 3.16", "H -0.78 0.65 3.69"], "nearest_atoms_of_the_slab": ["Ti 0.00 0.00 0.00", "O -1.90 -0.49 0.17", "O 1.90 -0.49 0.16", "O 0.00 -1.94 -0.58", "O 0.01 1.62 0.86", "O 3.77 1.61 0.84", "O -1.88 -3.51 0.83", "O 1.89 -3.50 0.83", "Ti -1.89 -2.33 -0.58", "Ti 1.89 -2.33 -0.59", "Ti 3.78 0.01 -0.04"]}}, "orbital_levels_from_the_vacuum_eV": {"about": "A thin slab's edges differ from a thick crystal's, and may be those of either face. An empty level within 1.2 eV of the vacuum is left out.", "r²SCAN+rVV10": {"clean_slab_over_the_whole_zone": {"highest_filled": -7.73, "lowest_empty": -4.96}, "free_adsorbate": {"highest_filled": -8.83}, "clean_slab_on_the_mesh": {"highest_filled": -7.85, "lowest_empty": -4.96}, "with_the_adsorbate_on_the_mesh": {"highest_filled": -7.57, "lowest_empty": -4.68, "shares_of_those_on_the_adsorbate": [0.0, 0.0]}}, "HSE06": {"clean_slab_over_the_whole_zone": {"highest_filled": -8.46, "lowest_empty": -4.55}, "free_adsorbate": {"highest_filled": -9.45}, "clean_slab_on_the_mesh": {"highest_filled": -8.58, "lowest_empty": -4.55}, "with_the_adsorbate_on_the_mesh": {"highest_filled": -8.29, "lowest_empty": -4.27, "shares_of_those_on_the_adsorbate": [0.0, 0.0]}}}, "runs_below": "They are those on the slab with its adsorbate, and any that ran out of memory. The references' had like inputs, and are left out with their warnings. The first steps were stopped after six on purpose, which the DFT code can call a failure.", "run_times": ["search for poses with the learned potential PET-MAD-S 1.6.0 and D3 (149 atoms): 1,490 s on 16 vCPUs (AMD EPYC).", "r²SCAN+rVV10 first steps from several poses in the DFT code, 3 runs (149 atoms): 286 to 452 s each on 8 vCPUs (AMD EPYC).", "r²SCAN+rVV10 relaxation, 2 runs (149 atoms): 89 to 186 s each on 8 vCPUs (AMD EPYC).", "r²SCAN+rVV10 forces at displaced structures, for vibrations, in the DFT code (149 atoms): 1,300 s on 8 vCPUs (AMD EPYC).", "r²SCAN+rVV10 single point, 3 runs (149 atoms): 213 to 447 s each on 8 vCPUs (AMD EPYC, Intel Xeon).", "rev-vdW-DF2 and RPBE single points (149 atoms): 39 s on 8 vCPUs (AMD EPYC).", "HSE06 single point (149 atoms): 16 s on one H200.", "ωB97M-V single point (149 atoms): 31 s on one H200."]}